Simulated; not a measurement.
{"series": "dissociative adsorption, as the crystal changes (reaction: SiHCl₃(g) → SiCl₃* + H*; face: (110); cover of the other sites: H; site: two bonded surface atoms)", "what_changes": "the crystal", "about": "These values are gathered from the members' own records, and the series may have further members that aren't given here. A pair of members is compared in the methods that have both. The methods disagree on it if two put it in opposite orders, each by more than any stated margin, and it's otherwise too close to tell if one is within that margin. Signs are counted likewise. A percentage is null where the mean size is within the margin. Agreement between methods doesn't show that they're right.", "quantities": [{"quantity": "the barrier from the lowest earlier minimum on the surface to the saddle, in eV", "methods_and_checks": ["Plane-wave PAW DFT on slabs in the DFT code, with no zero-point terms. A learned potential proposed the structures, r²SCAN+rVV10 converged them, and any other method is a single point on those. This sort of step missed our check against measurements. Against 3 measured activation energies of hydrides' and HCl's sticking on Si(001) and Ge(001), with zero-point terms added and the lowest of our mechanisms for each, r²SCAN+rVV10 was off by 0.33 eV on average (98% of their mean size), and too low in each. On the same structures the error was 0.26 eV (77%) in HSE06-D3(BJ), 0.21 eV (62%) in rev-vdW-DF2, 0.19 eV (57%) in RPBE. An apparent activation energy of sticking is only a rough measure of the saddle's energy from the gas. RPBE has no dispersion term, so can put a state that dispersion binds, as it does a large adsorbed molecule, far too high. The methods' agreement is therefore also counted without it. A value “on a cluster” is a hybrid's on the slab, corrected to the named method on a cluster that is cut from it, and so isn't independent of that hybrid's."], "members": [{"member": "Ge, at two bonded surface atoms (bare Ge and bare Ge)", "r²SCAN+rVV10": 0.86, "HSE06-D3(BJ)": 0.9, "rev-vdW-DF2": 0.97, "RPBE": 1.01, "ωB97M-V on a cluster": 1.04}, {"member": "Si, at two bonded surface atoms (bare Si and bare Si)", "r²SCAN+rVV10": 0.55, "CCSD(T) on a cluster": 0.72, "HSE06-D3(BJ)": 0.57, "rev-vdW-DF2": 0.59, "RPBE": 0.68, "ωB97M-V on a cluster": 0.67}], "agreement": {"margin": 0.03, "all methods but RPBE and ωB97M-V on a cluster and CCSD(T) on a cluster": {"on_each_member's_sign": {"agree": 2, "disagree": 0}, "on_each_pair's_order": {"agree": 1, "disagree": 0}}, "all methods": {"on_each_member's_sign": {"agree": 2, "disagree": 0}, "on_each_pair's_order": {"agree": 1, "disagree": 0}}, "HSE06-D3(BJ) against r²SCAN+rVV10": {"on_each_member's_sign": {"agree": 2, "disagree": 0}, "on_each_pair's_order": {"agree": 1, "disagree": 0}, "mean_difference": 0.03, "mean_absolute_difference_as_percent_of_the_mean_size": 4.3, "mean_absolute_difference_in_changes_between_members_as_percent_of_their_mean_size": 6.5}, "rev-vdW-DF2 against r²SCAN+rVV10": {"on_each_member's_sign": {"agree": 2, "disagree": 0}, "on_each_pair's_order": {"agree": 1, "disagree": 0}, "mean_difference": 0.075, "mean_absolute_difference_as_percent_of_the_mean_size": 10.6, "mean_absolute_difference_in_changes_between_members_as_percent_of_their_mean_size": 22.6}, "RPBE against r²SCAN+rVV10": {"on_each_member's_sign": {"agree": 2, "disagree": 0}, "on_each_pair's_order": {"agree": 1, "disagree": 0}, "mean_difference": 0.14, "mean_absolute_difference_as_percent_of_the_mean_size": 19.9, "mean_absolute_difference_in_changes_between_members_as_percent_of_their_mean_size": 6.5}, "ωB97M-V on a cluster against r²SCAN+rVV10": {"on_each_member's_sign": {"agree": 2, "disagree": 0}, "on_each_pair's_order": {"agree": 1, "disagree": 0}, "mean_difference": 0.15, "mean_absolute_difference_as_percent_of_the_mean_size": 21.3, "mean_absolute_difference_in_changes_between_members_as_percent_of_their_mean_size": 19.4}}}, {"quantity": "the largest rise on the whole way from the reactants to the products, any desorption included, in eV", "methods_and_checks": ["Plane-wave PAW DFT on slabs in the DFT code, with no zero-point terms. A learned potential proposed the structures, r²SCAN+rVV10 converged them, and any other method is a single point on those. This sort of step missed our check against measurements. Against 3 measured activation energies of hydrides' and HCl's sticking on Si(001) and Ge(001), with zero-point terms added and the lowest of our mechanisms for each, r²SCAN+rVV10 was off by 0.33 eV on average (98% of their mean size), and too low in each. On the same structures the error was 0.26 eV (77%) in HSE06-D3(BJ), 0.21 eV (62%) in rev-vdW-DF2, 0.19 eV (57%) in RPBE. An apparent activation energy of sticking is only a rough measure of the saddle's energy from the gas. RPBE has no dispersion term, so can put a state that dispersion binds, as it does a large adsorbed molecule, far too high. The methods' agreement is therefore also counted without it. A value “on a cluster” is a hybrid's on the slab, corrected to the named method on a cluster that is cut from it, and so isn't independent of that hybrid's."], "members": [{"member": "Ge, at two bonded surface atoms (bare Ge and bare Ge)", "r²SCAN+rVV10": 0.86, "HSE06-D3(BJ)": 0.9, "rev-vdW-DF2": 0.97, "RPBE": 1.31, "ωB97M-V on a cluster": 1.04}, {"member": "Si, at two bonded surface atoms (bare Si and bare Si)", "r²SCAN+rVV10": 0.55, "CCSD(T) on a cluster": 0.72, "HSE06-D3(BJ)": 0.57, "rev-vdW-DF2": 0.59, "RPBE": 0.97, "ωB97M-V on a cluster": 0.67}], "agreement": {"margin": 0.03, "all methods but RPBE and ωB97M-V on a cluster and CCSD(T) on a cluster": {"on_each_member's_sign": {"agree": 2, "disagree": 0}, "on_each_pair's_order": {"agree": 1, "disagree": 0}}, "all methods": {"on_each_member's_sign": {"agree": 2, "disagree": 0}, "on_each_pair's_order": {"agree": 1, "disagree": 0}}, "HSE06-D3(BJ) against r²SCAN+rVV10": {"on_each_member's_sign": {"agree": 2, "disagree": 0}, "on_each_pair's_order": {"agree": 1, "disagree": 0}, "mean_difference": 0.03, "mean_absolute_difference_as_percent_of_the_mean_size": 4.3, "mean_absolute_difference_in_changes_between_members_as_percent_of_their_mean_size": 6.5}, "rev-vdW-DF2 against r²SCAN+rVV10": {"on_each_member's_sign": {"agree": 2, "disagree": 0}, "on_each_pair's_order": {"agree": 1, "disagree": 0}, "mean_difference": 0.075, "mean_absolute_difference_as_percent_of_the_mean_size": 10.6, "mean_absolute_difference_in_changes_between_members_as_percent_of_their_mean_size": 22.6}, "RPBE against r²SCAN+rVV10": {"on_each_member's_sign": {"agree": 2, "disagree": 0}, "on_each_pair's_order": {"agree": 1, "disagree": 0}, "mean_difference": 0.435, "mean_absolute_difference_as_percent_of_the_mean_size": 61.7, "mean_absolute_difference_in_changes_between_members_as_percent_of_their_mean_size": 9.7}, "ωB97M-V on a cluster against r²SCAN+rVV10": {"on_each_member's_sign": {"agree": 2, "disagree": 0}, "on_each_pair's_order": {"agree": 1, "disagree": 0}, "mean_difference": 0.15, "mean_absolute_difference_as_percent_of_the_mean_size": 21.3, "mean_absolute_difference_in_changes_between_members_as_percent_of_their_mean_size": 19.4}}}, {"quantity": "the saddle's energy from the gas, in eV", "methods_and_checks": ["Plane-wave PAW DFT on slabs in the DFT code, with no zero-point terms. A learned potential proposed the structures, r²SCAN+rVV10 converged them, and any other method is a single point on those. This sort of step missed our check against measurements. Against 3 measured activation energies of hydrides' and HCl's sticking on Si(001) and Ge(001), with zero-point terms added and the lowest of our mechanisms for each, r²SCAN+rVV10 was off by 0.33 eV on average (98% of their mean size), and too low in each. On the same structures the error was 0.26 eV (77%) in HSE06-D3(BJ), 0.21 eV (62%) in rev-vdW-DF2, 0.19 eV (57%) in RPBE. An apparent activation energy of sticking is only a rough measure of the saddle's energy from the gas. RPBE has no dispersion term, so can put a state that dispersion binds, as it does a large adsorbed molecule, far too high. The methods' agreement is therefore also counted without it. A value “on a cluster” is a hybrid's on the slab, corrected to the named method on a cluster that is cut from it, and so isn't independent of that hybrid's."], "members": [{"member": "Ge, at two bonded surface atoms (bare Ge and bare Ge)", "r²SCAN+rVV10": 0.47, "HSE06-D3(BJ)": 0.33, "rev-vdW-DF2": 0.62, "RPBE": 1.31, "ωB97M-V on a cluster": 0.54}, {"member": "Si, at two bonded surface atoms (bare Si and bare Si)", "r²SCAN+rVV10": 0.17, "CCSD(T) on a cluster": 0.27, "HSE06-D3(BJ)": 0.01, "rev-vdW-DF2": 0.21, "RPBE": 0.97, "ωB97M-V on a cluster": 0.19}], "agreement": {"margin": 0.03, "all methods but RPBE and ωB97M-V on a cluster and CCSD(T) on a cluster": {"on_each_member's_sign": {"agree": 1, "disagree": 0, "too_close_to_tell": 1}, "on_each_pair's_order": {"agree": 1, "disagree": 0}}, "all methods": {"on_each_member's_sign": {"agree": 1, "disagree": 0, "too_close_to_tell": 1}, "on_each_pair's_order": {"agree": 1, "disagree": 0}}, "HSE06-D3(BJ) against r²SCAN+rVV10": {"on_each_member's_sign": {"agree": 1, "disagree": 0, "too_close_to_tell": 1}, "on_each_pair's_order": {"agree": 1, "disagree": 0}, "mean_difference": -0.15, "mean_absolute_difference_as_percent_of_the_mean_size": 46.9, "mean_absolute_difference_in_changes_between_members_as_percent_of_their_mean_size": 6.7}, "rev-vdW-DF2 against r²SCAN+rVV10": {"on_each_member's_sign": {"agree": 2, "disagree": 0}, "on_each_pair's_order": {"agree": 1, "disagree": 0}, "mean_difference": 0.095, "mean_absolute_difference_as_percent_of_the_mean_size": 29.7, "mean_absolute_difference_in_changes_between_members_as_percent_of_their_mean_size": 36.7}, "RPBE against r²SCAN+rVV10": {"on_each_member's_sign": {"agree": 2, "disagree": 0}, "on_each_pair's_order": {"agree": 1, "disagree": 0}, "mean_difference": 0.82, "mean_absolute_difference_as_percent_of_the_mean_size": 256.2, "mean_absolute_difference_in_changes_between_members_as_percent_of_their_mean_size": 13.3}, "ωB97M-V on a cluster against r²SCAN+rVV10": {"on_each_member's_sign": {"agree": 2, "disagree": 0}, "on_each_pair's_order": {"agree": 1, "disagree": 0}, "mean_difference": 0.045, "mean_absolute_difference_as_percent_of_the_mean_size": 14.1, "mean_absolute_difference_in_changes_between_members_as_percent_of_their_mean_size": 16.7}}}, {"quantity": "the adsorption energy, in eV", "methods_and_checks": ["Plane-wave PAW DFT on slabs in the DFT code, with no zero-point terms. A learned potential proposed the structures, r²SCAN+rVV10 converged them, and any other method is a single point on those. This sort of step missed our check against measurements. Against 3 measured activation energies of hydrides' and HCl's sticking on Si(001) and Ge(001), with zero-point terms added and the lowest of our mechanisms for each, r²SCAN+rVV10 was off by 0.33 eV on average (98% of their mean size), and too low in each. On the same structures the error was 0.26 eV (77%) in HSE06-D3(BJ), 0.21 eV (62%) in rev-vdW-DF2, 0.19 eV (57%) in RPBE. An apparent activation energy of sticking is only a rough measure of the saddle's energy from the gas. RPBE has no dispersion term, so can put a state that dispersion binds, as it does a large adsorbed molecule, far too high. The methods' agreement is therefore also counted without it. A value “on a cluster” is a hybrid's on the slab, corrected to the named method on a cluster that is cut from it, and so isn't independent of that hybrid's."], "members": [{"member": "Ge, at two bonded surface atoms (bare Ge and bare Ge)", "r²SCAN+rVV10": -0.39, "HSE06-D3(BJ)": -0.57, "rev-vdW-DF2": -0.36, "RPBE": 0.3, "ωB97M-V on a cluster": -0.51}, {"member": "Si, at two bonded surface atoms (bare Si and bare Si)", "r²SCAN+rVV10": -0.37, "CCSD(T) on a cluster": -0.45, "HSE06-D3(BJ)": -0.56, "rev-vdW-DF2": -0.38, "RPBE": 0.29, "ωB97M-V on a cluster": -0.48}], "agreement": {"margin": 0.03, "all methods but RPBE and ωB97M-V on a cluster and CCSD(T) on a cluster": {"on_each_member's_sign": {"agree": 2, "disagree": 0}, "on_each_pair's_order": {"agree": 0, "disagree": 0, "too_close_to_tell": 1}}, "all methods": {"on_each_member's_sign": {"agree": 0, "disagree": 2}, "on_each_pair's_order": {"agree": 0, "disagree": 0, "too_close_to_tell": 1}}, "HSE06-D3(BJ) against r²SCAN+rVV10": {"on_each_member's_sign": {"agree": 2, "disagree": 0}, "on_each_pair's_order": {"agree": 0, "disagree": 0, "too_close_to_tell": 1}, "mean_difference": -0.185, "mean_absolute_difference_as_percent_of_the_mean_size": 48.7, "mean_absolute_difference_in_changes_between_members_as_percent_of_their_mean_size": null}, "rev-vdW-DF2 against r²SCAN+rVV10": {"on_each_member's_sign": {"agree": 2, "disagree": 0}, "on_each_pair's_order": {"agree": 0, "disagree": 0, "too_close_to_tell": 1}, "mean_difference": 0.01, "mean_absolute_difference_as_percent_of_the_mean_size": 5.3, "mean_absolute_difference_in_changes_between_members_as_percent_of_their_mean_size": null}, "RPBE against r²SCAN+rVV10": {"on_each_member's_sign": {"agree": 0, "disagree": 2}, "on_each_pair's_order": {"agree": 0, "disagree": 0, "too_close_to_tell": 1}, "mean_difference": 0.675, "mean_absolute_difference_as_percent_of_the_mean_size": 177.6, "mean_absolute_difference_in_changes_between_members_as_percent_of_their_mean_size": null}, "ωB97M-V on a cluster against r²SCAN+rVV10": {"on_each_member's_sign": {"agree": 2, "disagree": 0}, "on_each_pair's_order": {"agree": 0, "disagree": 0, "too_close_to_tell": 1}, "mean_difference": -0.115, "mean_absolute_difference_as_percent_of_the_mean_size": 30.3, "mean_absolute_difference_in_changes_between_members_as_percent_of_their_mean_size": null}}}, {"quantity": "the reaction energy, in eV", "methods_and_checks": ["Plane-wave PAW DFT on slabs in the DFT code, with no zero-point terms. A learned potential proposed the structures, r²SCAN+rVV10 converged them, and any other method is a single point on those. This sort of step missed our check against measurements. Against 3 measured activation energies of hydrides' and HCl's sticking on Si(001) and Ge(001), with zero-point terms added and the lowest of our mechanisms for each, r²SCAN+rVV10 was off by 0.33 eV on average (98% of their mean size), and too low in each. On the same structures the error was 0.26 eV (77%) in HSE06-D3(BJ), 0.21 eV (62%) in rev-vdW-DF2, 0.19 eV (57%) in RPBE. An apparent activation energy of sticking is only a rough measure of the saddle's energy from the gas. RPBE has no dispersion term, so can put a state that dispersion binds, as it does a large adsorbed molecule, far too high. The methods' agreement is therefore also counted without it. A value “on a cluster” is a hybrid's on the slab, corrected to the named method on a cluster that is cut from it, and so isn't independent of that hybrid's."], "members": [{"member": "Ge, at two bonded surface atoms (bare Ge and bare Ge)", "r²SCAN+rVV10": -1.59, "HSE06-D3(BJ)": -1.79, "rev-vdW-DF2": -1.21, "RPBE": -0.45, "ωB97M-V on a cluster": -1.73}, {"member": "Si, at two bonded surface atoms (bare Si and bare Si)", "r²SCAN+rVV10": -2.28, "CCSD(T) on a cluster": -2.32, "HSE06-D3(BJ)": -2.43, "rev-vdW-DF2": -2.1, "RPBE": -1.3, "ωB97M-V on a cluster": -2.34}], "agreement": {"margin": 0.03, "all methods but RPBE and ωB97M-V on a cluster and CCSD(T) on a cluster": {"on_each_member's_sign": {"agree": 2, "disagree": 0}, "on_each_pair's_order": {"agree": 1, "disagree": 0}}, "all methods": {"on_each_member's_sign": {"agree": 2, "disagree": 0}, "on_each_pair's_order": {"agree": 1, "disagree": 0}}, "HSE06-D3(BJ) against r²SCAN+rVV10": {"on_each_member's_sign": {"agree": 2, "disagree": 0}, "on_each_pair's_order": {"agree": 1, "disagree": 0}, "mean_difference": -0.175, "mean_absolute_difference_as_percent_of_the_mean_size": 9.0, "mean_absolute_difference_in_changes_between_members_as_percent_of_their_mean_size": 7.2}, "rev-vdW-DF2 against r²SCAN+rVV10": {"on_each_member's_sign": {"agree": 2, "disagree": 0}, "on_each_pair's_order": {"agree": 1, "disagree": 0}, "mean_difference": 0.28, "mean_absolute_difference_as_percent_of_the_mean_size": 14.5, "mean_absolute_difference_in_changes_between_members_as_percent_of_their_mean_size": 29.0}, "RPBE against r²SCAN+rVV10": {"on_each_member's_sign": {"agree": 2, "disagree": 0}, "on_each_pair's_order": {"agree": 1, "disagree": 0}, "mean_difference": 1.06, "mean_absolute_difference_as_percent_of_the_mean_size": 54.8, "mean_absolute_difference_in_changes_between_members_as_percent_of_their_mean_size": 23.2}, "ωB97M-V on a cluster against r²SCAN+rVV10": {"on_each_member's_sign": {"agree": 2, "disagree": 0}, "on_each_pair's_order": {"agree": 1, "disagree": 0}, "mean_difference": -0.1, "mean_absolute_difference_as_percent_of_the_mean_size": 5.2, "mean_absolute_difference_in_changes_between_members_as_percent_of_their_mean_size": 11.6}}}]}